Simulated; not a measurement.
{"material": "Im-3m Ta(110) on P4₂/mnm V₈N(100)", "family": "joints between two conductors", "design": {"substrate": "V8N", "film": "Ta", "fit": 1}, "method": "One abrupt interface between two stoichiometric slabs in vacuum, at 0 K, with the film strained to the substrate. Indices are on the axes of each space group's standard setting. Each crystal was relaxed beforehand in r²SCAN+rVV10 in VASP. The learned potential PET-MAD ranked its faces and endings, and with D3 chose the arrangement, and but for magnetic metals and some other magnets set the film's thinning and inner displacements and each slab's far face, which DFT holds as they are. r²SCAN+rVV10 in our DFT code (PAW, 480 eV, dipole correction) relaxed up to 6 Å on each side of the interface, and the same atoms of each slab alone, for up to three pairs of endings. The values are those of the pair with the highest work of separation less the cost of its two cuts, which is the potential's less what the bare slabs gain in DFT.", "check_against_measurements": {"summary": "The works were compared with published values for 30 pairs. The 6 pairs of solid elements, whose values rest on estimated surface energies, were 0.27 J/m² off (root mean square), but the 24 of a metal on a carbide, nitride or boride, mostly measured as liquid drops and then raised by 28% (the median by which the solid metals' calculated surface energies exceed their liquids' measured surface tensions), were 1.3 J/m² too high on average, and their differences hardly beat predicting none (1.15 against 1.26 J/m²). The work functions of 41 faces, nearly all of elements, were 0.31 eV off, and 0.11 eV too low on average. Works between other compounds, and the distance, are unchecked. About a fifth of the library was added after this comparison: most of its magnets, ordered alloys and semimetals, every crystal of over 24 atoms, and those with Pr, Nd or a noble gas.", "properties": {"work of separation": {"bar": "missed, with an error in a change of 1.18 J/m², against a bar of 0.45 and 1.44 for predicting no change", "least_change_taken_as_resolved": "1.45 J/m²"}, "contact potential": {"bar": "missed, with an error in a change of 0.41 eV, against a bar of 0.30 and 0.82 for predicting no change", "least_change_taken_as_resolved": "0.45 eV"}}}, "warnings": ["Nothing tests how far the two crystals would react in time, or whether this interface could be grown. Other faces, endings or oxygen contents can give very different values."], "substrate": {"formula": "V8N", "space_group": "P4_2/mnm", "lattice_lengths_A": [8.673, 8.673, 2.954], "face": "(100)", "cells_in_the_ending": 1, "outer_planes_before_relaxing": "V₂, V₂ at 0.4 Å, N at 1.4 Å, V₃ at 2.4 Å", "on_the_relaxed_bare_face": "each element's outermost atom lies at a depth of 0.0 Å for V and 1.3 Å for N", "bare_work_function_eV": 4.87}, "film": {"formula": "Ta", "space_group": "Im-3m", "lattice_lengths_A": [3.294, 3.294, 3.294], "face": "(110)", "cells_in_the_ending": 1, "outer_planes_before_relaxing": "Ta, Ta at 2.3 Å", "note": "The lattice lengths are the unstrained crystal's, and the bare levels the strained film's.", "bare_work_function_eV": 4.93}, "fit": "10 cells of Ta(110) on 3 of V₈N(100), with [1-1-5] along [001], in 76.9 Å² and 131 atoms; the film is strained by +4.0% and −3.7% in the plane and −0.3% along its normal", "values": {"work_of_separation_J_per_m2": 5.33, "shortest_distance_across_A": 2.53, "contact_potential_eV": 0.06}, "standard_errors": {}, "definitions": {"work_of_separation_J_per_m2": "The energy to part the interface into two relaxed slabs, with the film still strained.", "shortest_distance_across_A": "The shortest distance between an atom of the substrate and one of the film.", "contact_potential_eV": "The film's work function less the substrate's, on the bare faces that join."}, "search": ["the learned potential PET-MAD, with D3's dispersion, relaxed 30 placings of 3 pairs of endings, and has a work of separation of 5.62 J/m² for this one", "V₈N ends, before relaxing and in one cell of its face, in V₂, V₂ at 0.4 Å, N at 1.4 Å, V₃ at 2.4 Å"], "other_endings": ["in the same DFT with V₈N ending in V₂, V₂ at 2.0 Å, V₂ at 2.2 Å (the cut goes through a plane of V₄, and leaves it partly filled, with V₂), which ranks 1.00 J/m² behind: contact potential +0.98 eV and work of separation 4.57 J/m², with a bare work function of 3.95 eV for V₈N and Ta–V nearest across (its joined cell's furthest atom, of V, moved 0.61 Å)", "in the same DFT with V₈N ending in V₂, N at 1.0 Å, V₃ at 2.0 Å, V at 2.4 Å (the cut goes through a plane of V₃, and leaves it partly filled, with V₂), which ranks 1.39 J/m² behind: contact potential +0.93 eV and work of separation 4.20 J/m², with a bare work function of 3.99 eV for V₈N and Ta–N nearest across (its joined cell's furthest atom, of V, moved 0.90 Å)"], "bonding": "shortest distance across 2.53 Å (Ta–V, the film's atom first); contacts within 1.17 times their covalent radii and 0.7 Å of both atoms' shortest: Ta–V 40.3 per nm² at 2.53–3.28 Å", "structure": {"cell_A": [[-8.861, 0.0, 0.0], [-2.954, -8.673, 0.0], [0.0, 0.0, 35.84]], "symbols": "V V V V N V V V V V V V V N V V V V V V V V N V V V V V V V V N V V V V V V V V N V V V V V V V V N V V V V V V V V N V V V V V V V V N V V V V V V V V N V V V V Ta Ta Ta Ta Ta Ta Ta Ta Ta Ta Ta Ta Ta Ta Ta Ta Ta Ta Ta Ta Ta Ta Ta Ta Ta Ta Ta Ta Ta Ta Ta Ta Ta Ta Ta Ta Ta Ta Ta Ta Ta Ta Ta Ta Ta Ta Ta Ta Ta Ta", "substrate_atoms": 81, "positions_from_the_learned_potential_A": [[-8.87, -1.5, 6.62], [-7.39, -3.3, 7.03], [-8.86, -5.37, 7.1], [-7.39, -7.52, 7.26], [-5.91, -0.05, 7.85], [-7.39, -0.99, 8.94], [-8.86, -3.2, 9.04], [-7.39, -5.32, 9.12], [-8.86, -7.37, 9.33], [-7.38, -2.96, 10.98], [-8.86, -0.99, 11.21], [-7.38, -7.57, 11.32], [-8.86, -5.31, 11.34], [-7.38, -4.34, 12.32], [-8.86, -3.35, 13.28], [-7.38, -1.09, 13.3], [-8.85, -7.67, 13.42], [-7.38, -5.69, 13.67], [-8.84, -1.32, 15.25], [-7.33, -3.33, 15.49], [-8.82, -5.44, 15.64], [-7.38, -7.67, 15.66], [-5.91, -0.05, 16.62], [-7.44, -0.96, 17.58], [-8.63, -3.14, 17.51], [-7.29, -5.18, 17.69], [-8.79, -7.43, 17.98], [-5.91, -1.5, 6.62], [-4.43, -3.3, 7.03], [-5.91, -5.37, 7.1], [-4.43, -7.52, 7.26], [-2.96, -0.05, 7.85], [-4.43, -0.99, 8.94], [-5.91, -3.2, 9.04], [-4.43, -5.32, 9.12], [-5.91, -7.37, 9.33], [-4.43, -2.96, 10.98], [-5.91, -0.99, 11.21], [-4.43, -7.57, 11.32], [-5.91, -5.31, 11.34], [-4.43, -4.34, 12.32], [-5.91, -3.36, 13.29], [-4.41, -1.1, 13.31], [-5.9, -7.66, 13.43], [-4.42, -5.69, 13.67], [-5.88, -1.37, 15.24], [-4.35, -3.34, 15.53], [-5.84, -5.41, 15.64], [-4.44, -7.65, 15.65], [-5.92, -8.61, 16.68], [-4.41, -1.07, 17.5], [-5.69, -3.2, 17.63], [-4.27, -5.28, 17.77], [-6.04, -7.2, 17.98], [-2.96, -1.5, 6.62], [-1.48, -3.3, 7.03], [-2.96, -5.37, 7.1], [-10.34, -7.52, 7.26], [-8.87, -0.05, 7.85], [-1.48, -0.99, 8.94], [-2.95, -3.2, 9.04], [-10.34, -5.32, 9.12], [-2.96, -7.37, 9.33], [-1.48, -2.96, 10.98], [-2.95, -0.99, 11.21], [-10.34, -7.57, 11.32], [-2.95, -5.31, 11.34], [-1.48, -4.34, 12.32], [-2.96, -3.35, 13.3], [-1.47, -1.09, 13.31], [-2.95, -7.66, 13.42], [-10.33, -5.7, 13.67], [-2.92, -1.32, 15.28], [-1.41, -3.34, 15.5], [-2.9, -5.44, 15.65], [-10.33, -7.7, 15.65], [-2.98, -8.63, 16.63], [-1.52, -1.03, 17.47], [-2.6, -3.3, 17.6], [-10.1, -5.42, 17.77], [-2.99, -7.31, 18.01], [-8.06, -6.22, 29.22], [-6.43, -6.65, 27.03], [-8.06, -6.22, 24.67], [-6.42, -6.67, 22.4], [-8.06, -6.17, 20.14], [-6.58, -1.88, 29.22], [-4.96, -2.32, 27.03], [-6.58, -1.89, 24.67], [-4.97, -2.31, 22.29], [-6.56, -1.9, 19.93], [-5.7, -4.48, 29.22], [-4.07, -4.92, 27.03], [-5.7, -4.49, 24.67], [-4.08, -4.91, 22.37], [-5.71, -4.58, 20.03], [-4.81, -7.09, 29.22], [-3.18, -7.52, 27.03], [-4.81, -7.09, 24.67], [-3.17, -7.53, 22.4], [-4.71, -7.15, 20.18], [-4.22, -0.15, 29.22], [-2.59, -0.58, 27.03], [-4.22, -0.15, 24.67], [-2.58, -0.6, 22.34], [-4.24, -0.09, 20.04], [-3.33, -2.75, 29.22], [-1.71, -3.19, 27.03], [-3.33, -2.76, 24.67], [-1.73, -3.18, 22.31], [-3.47, -2.7, 19.92], [-2.45, -5.35, 29.22], [-9.68, -5.79, 27.03], [-2.45, -5.36, 24.67], [-9.7, -5.76, 22.39], [-2.52, -5.3, 20.08], [-0.97, -1.02, 29.22], [-8.21, -1.45, 27.03], [-0.97, -1.02, 24.67], [-8.21, -1.46, 22.31], [-0.86, -1.05, 19.96], [-8.95, -3.62, 29.22], [-7.32, -4.05, 27.03], [-8.94, -3.62, 24.67], [-7.33, -4.05, 22.33], [-9.02, -3.64, 19.99], [-10.42, -7.95, 29.22], [-8.8, -8.39, 27.03], [-10.42, -7.96, 24.67], [-8.8, -8.39, 22.37], [-10.38, -7.92, 20.11]], "relaxed_positions_A": [[-8.87, -1.5, 6.62], [-7.39, -3.3, 7.03], [-8.86, -5.37, 7.1], [-7.39, -7.52, 7.26], [-5.91, -0.05, 7.85], [-7.39, -0.99, 8.94], [-8.86, -3.2, 9.04], [-7.39, -5.32, 9.12], [-8.86, -7.37, 9.33], [-7.38, -2.96, 10.98], [-8.86, -0.99, 11.21], [-7.38, -7.57, 11.32], [-8.86, -5.31, 11.34], [-7.38, -4.34, 12.32], [-8.87, -3.35, 13.3], [-7.39, -1.1, 13.3], [-8.86, -7.67, 13.41], [-7.39, -5.68, 13.68], [-8.87, -1.33, 15.27], [-7.35, -3.33, 15.52], [-8.83, -5.44, 15.68], [-7.42, -7.68, 15.63], [-5.92, -0.04, 16.62], [-7.44, -0.96, 17.59], [-8.74, -3.11, 17.64], [-7.34, -5.12, 17.77], [-8.81, -7.43, 18.0], [-5.91, -1.5, 6.62], [-4.43, -3.3, 7.03], [-5.91, -5.37, 7.1], [-4.43, -7.52, 7.26], [-2.96, -0.05, 7.85], [-4.43, -0.99, 8.94], [-5.91, -3.2, 9.04], [-4.43, -5.32, 9.12], [-5.91, -7.37, 9.33], [-4.43, -2.96, 10.98], [-5.91, -0.99, 11.21], [-4.43, -7.57, 11.32], [-5.91, -5.31, 11.34], [-4.43, -4.34, 12.32], [-5.91, -3.36, 13.29], [-4.42, -1.1, 13.3], [-5.91, -7.67, 13.42], [-4.43, -5.68, 13.68], [-5.91, -1.37, 15.25], [-4.38, -3.34, 15.53], [-5.87, -5.4, 15.66], [-4.46, -7.65, 15.64], [-5.96, -8.59, 16.66], [-4.42, -1.07, 17.51], [-5.73, -3.2, 17.66], [-4.3, -5.26, 17.81], [-6.09, -7.19, 17.99], [-2.96, -1.5, 6.62], [-1.48, -3.3, 7.03], [-2.96, -5.37, 7.1], [-10.34, -7.52, 7.26], [-8.87, -0.05, 7.85], [-1.48, -0.99, 8.94], [-2.95, -3.2, 9.04], [-10.34, -5.32, 9.12], [-2.96, -7.37, 9.33], [-1.48, -2.96, 10.98], [-2.95, -0.99, 11.21], [-10.34, -7.57, 11.32], [-2.95, -5.31, 11.34], [-1.48, -4.34, 12.32], [-2.96, -3.36, 13.3], [-1.48, -1.09, 13.3], [-2.95, -7.66, 13.41], [-10.33, -5.69, 13.68], [-2.94, -1.32, 15.28], [-1.44, -3.34, 15.54], [-2.92, -5.43, 15.67], [-10.36, -7.69, 15.66], [-3.0, -8.63, 16.64], [-1.55, -0.94, 17.52], [-2.63, -3.3, 17.66], [-10.16, -5.39, 17.79], [-3.0, -7.32, 18.03], [-8.08, -6.29, 29.27], [-6.45, -6.73, 27.07], [-8.08, -6.3, 24.72], [-6.41, -6.75, 22.46], [-8.04, -6.26, 20.17], [-6.6, -1.96, 29.27], [-4.97, -2.39, 27.07], [-6.6, -1.96, 24.72], [-4.99, -2.38, 22.34], [-6.62, -1.99, 19.95], [-5.72, -4.56, 29.27], [-4.09, -4.99, 27.07], [-5.71, -4.57, 24.72], [-4.1, -4.98, 22.44], [-5.72, -4.64, 20.09], [-4.83, -7.16, 29.27], [-3.2, -7.6, 27.07], [-4.83, -7.17, 24.72], [-3.19, -7.62, 22.44], [-4.72, -7.23, 20.17], [-4.24, -0.22, 29.27], [-2.61, -0.66, 27.07], [-4.24, -0.23, 24.72], [-2.58, -0.67, 22.4], [-4.24, -0.15, 20.05], [-3.35, -2.82, 29.27], [-1.73, -3.26, 27.07], [-3.35, -2.83, 24.72], [-1.76, -3.26, 22.39], [-3.51, -2.76, 19.97], [-2.47, -5.43, 29.27], [-9.7, -5.86, 27.07], [-2.46, -5.43, 24.72], [-9.73, -5.84, 22.46], [-2.57, -5.36, 20.12], [-0.99, -1.09, 29.27], [-8.22, -1.53, 27.07], [-0.99, -1.1, 24.72], [-8.21, -1.55, 22.35], [-0.82, -1.16, 19.98], [-8.96, -3.69, 29.27], [-7.34, -4.13, 27.07], [-8.96, -3.7, 24.72], [-7.34, -4.14, 22.42], [-9.03, -3.77, 20.11], [-10.44, -8.03, 29.27], [-8.81, -8.46, 27.07], [-10.44, -8.03, 24.72], [-8.81, -8.46, 22.42], [-10.39, -7.97, 20.13]], "largest_force_eV_per_A": 0.037}, "run_times": ["structure search with the learned potential PET-MAD and D3 (131 atoms): 270 s on 16 vCPUs (AMD EPYC).", "r²SCAN+rVV10 relaxation of a slab in our DFT code, 7 runs (50 to 131 atoms): 55 to 746 s each on 16 vCPUs (AMD EPYC, Intel Xeon).", "r²SCAN+rVV10 single point of a slab in our DFT code, 7 runs (50 to 131 atoms): 52 to 940 s each on 16 vCPUs (AMD EPYC, Intel Xeon)."]}